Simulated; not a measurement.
{"formula": "LaAu2Si2", "space_group": "I4/mmm", "property": "surface energy and work function", "of": {"face": "(1 0 3)", "termination": "Au, with Si at 0.26 Å beneath it as cut"}, "method": {"name": "r²SCAN on a slab", "program": "dft", "known_error": "In our r²SCAN tests, work functions were 0.2 eV too low on average and up to 0.7 (37 faces of 16 crystals), and five elements' mean surface energies within 21% of measurement; compounds' are untested."}, "notes": ["The surface stress is rough: in our test on one face of a metal, it went from 0.8 to 1.9 N/m with the mesh and the thickness.", "The slab is bare and stoichiometric. A learned potential (PET-OMat) chose its cut and starting positions, from which r²SCAN relaxed it. A reconstruction may have been missed, and no other thickness was tried.", "The values leave out spin–orbit coupling."], "caution": "Some of these results are doubtful; see the notes after them.", "values": {"surface_energy_J_per_m2": 0.89, "work_function_eV": 4.15, "tensile_surface_stress_averaged_over_directions_N_per_m": 1.1, "outer_atoms_move_out_from_slab_middle_A": {"Au": -0.3}}, "structure": {"cell": {"a": 4.374, "c": 10.238}, "sites": [["La", "2a", 0, 0, 0], ["Au", "4d", 0, 0.5, 0.25], ["Si", "4e", 0, 0, 0.3844]], "relaxed_in": "r²SCAN", "starting_structure": "a measured one from the Crystallography Open Database", "slab": {"atoms": 30, "thickness_A": 16.1, "surface_cell": {"a": 4.37, "b": 8.6, "gamma": 104.7}}}, "ground_state": {"method": "r²SCAN", "program": "dft", "energy_above_hull_meV_per_atom": 0, "magnetic_order": "none"}, "notes_on_the_results": {"notes": ["Relaxing moves Au atoms by up to 1.1 Å, so the values are of a face that has rearranged, and may no longer end as it was cut.", "The cut breaks 16.5 La–Au (3.37 Å), 11.0 La–Si (3.31 Å), 5.5 Au–Au (3.09 Å), 5.5 Au–Si (2.58 Å) and 2.7 Si–Si (2.37 Å) bonds per nm², for the two new faces together."]}, "run_times": {"this_property": ["The learned potential PET-OMat, first guess at the structure, which DFT may not use (5 atoms): 7 s on 4 vCPUs (AMD EPYC).", "The learned potential PET-OMat, screening and relaxations of candidate slabs, 3 runs (at most 112 atoms): from 26 s (1 face) to 99 s (12 faces) on 16 vCPUs, summing to 2.8 min.", "r²SCAN relaxation in a fixed cell, 6 runs (cell with vacuum): from 19 s (15 atoms, 81 k-points, 6 steps) to 1.8 min (40 atoms, 36 k-points, 6 steps) on 16 vCPUs (AMD EPYC), summing to 6.4 min.", "r²SCAN single point, 8 runs: from 22 s (10 atoms, 1,053 k-points) to 72 s (30 atoms, 91 k-points, cell with vacuum) on 16 vCPUs (AMD EPYC), summing to 5.5 min.", "r²SCAN single point, 4 runs: from 13 s (5 atoms, 13×13×13 k-mesh) to 62 s (5 atoms, 2,275 k-points) on 4 vCPUs (AMD EPYC), summing to 2.6 min.", "Together these used 4.1 vCPU-hours.", "These runs were for 6 cuts of its faces together."]}}